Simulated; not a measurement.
{"formula": "KZnGaBr4", "space_group": "P2_1/m", "property": "band gap", "method": {"name": "HSE06, without phonons or spin–orbit coupling, but for the values that name the coupling", "program": "dft"}, "notes": ["HSE06's band edges were sought on its k-mesh, at points where the ground state's bands lie at or near their edges, and where its own levels pointed to a narrower gap. So a place that symmetry doesn't fix is usually taken from those bands, and is only rough.", "Coordinates of k are in the reciprocal axes of the conventional cell."], "structure": {"cell": {"a": 7.074, "b": 7.235, "c": 8.759, "beta": 108.39}, "sites": [["K", "2e", 0.2121, 0.25, 0.0445], ["Zn", "2e", 0.7764, 0.25, 0.212], ["Ga", "2e", 0.2525, 0.25, 0.552], ["Br", "2e", 0.5705, 0.25, 0.3809], ["Br", "2e", 0.6118, 0.25, 0.9281], ["Br", "4f", -0.0129, 0.4964, 0.7197]], "relaxed_in": "r²SCAN+rVV10", "starting_structure": "a calculated one from the Alexandria database"}, "values": {"band_gap_eV": 4.33, "gap_type": "indirect", "valence_top_at": "near k = (0, 0.41, 0.5)", "conduction_bottom_at": "zone-boundary point k = (0, 0, 0.5)", "least_direct_gap_eV": 4.53, "least_direct_gap_at": "zone-boundary point k = (0, 0, 0.5)", "band_gap_with_spin_orbit_eV": 4.31}, "ground_state": {"method": "r²SCAN+rVV10", "program": "dft", "energy_above_hull_meV_per_atom": 69, "band_gap_eV": 3.8, "magnetic_order": "none"}, "notes_on_the_results": {"notes": ["The gap with spin–orbit coupling is HSE06's, less the 0.02 eV that the coupling takes from the gap in r²SCAN on this structure."], "on_the_method": {"known_error": "In our tests on ten ionic halides to which it gave 4 to 6 eV, HSE06 was 1.1 to 2.6 eV narrower than the measured band gap."}}, "run_times": {"this_property": ["HSE06 single point with band energies (14 atoms, 18 k-points, bands at 9 k-points): 33 s on 16 vCPUs (Intel Xeon).", "r²SCAN single point (14 atoms, 24 k-points): 12 s on 4 vCPUs (Intel Xeon).", "r²SCAN single point (14 atoms, 96 k-points): 9 s on 16 vCPUs (Intel Xeon).", "r²SCAN single point with band energies, 3 runs (14 atoms, 24 k-points): from 10 s (bands at 46 k-points) to 17 s (bands at 75 k-points) on 16 vCPUs (Intel Xeon), summing to 43 s.", "r²SCAN+SOC single point with band energies (14 atoms, 24 k-points, with a search for the band edges over many further k-points): 20 s on 16 vCPUs (Intel Xeon).", "Together these used 29 vCPU-minutes.", "Of these, the runs added for a study of the band edges with spin–orbit coupling (methods run: r²SCAN, r²SCAN+SOC) used 20 vCPU-minutes.", "A calculation may also rest on runs that weren't added for it."]}}